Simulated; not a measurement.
{"formula": "Sr2CuAsP", "space_group": "Pmmn", "property": "Bader charges", "method": {"name": "r²SCAN+rVV10, with Bader's analysis of the density", "program": "our DFT code", "known_error": "In our tests on over 100 crystals, our DFT code's and VASP's mean charges of an element differed by 0.01 e in the median, and by about 0.3 e at most, in perchlorates, where our DFT code's match a calculation with all the electrons."}, "notes": ["A Bader charge is not an oxidation state: in a salt it's usually smaller, and in an alloy it also counts how the atoms share the space.", "Our own script averages the atoms' charges, and gives any maximum of the density on a bond between two like atoms of a non-metal or metalloid to those atoms.", "Electrons between the atoms, as in an electride, count as an atom's unless the density has a maximum there."], "values": {"mean_charges_e": {"Sr": 1.42, "Cu": -0.04, "As": -1.41, "P": -1.39}, "mean_basin_volumes_Å3": {"Sr": 19.6, "Cu": 16.5, "As": 38.5, "P": 31.0}}, "structure": {"origin_choice": 2, "cell": {"a": 4.006, "b": 8.297, "c": 7.528}, "sites": [["Sr", "4e", 0.25, 0.0175, 0.245], ["Cu", "2a", 0.25, 0.25, 0.5933], ["As", "2a", 0.25, 0.25, 0.9057], ["P", "2b", 0.25, 0.75, 0.5525]], "relaxed_in": "r²SCAN+rVV10", "starting_structure": "a calculated one from the Alexandria database"}, "ground_state": {"method": "r²SCAN+rVV10", "program": "our DFT code", "energy_above_hull_meV_per_atom": 69, "magnetic_order": "none"}, "run_times": {"this_property": ["Our DFT code, r²SCAN+rVV10 single point with Bader charges (10 atoms, 360 k-points): 18 s on 16 vCPUs (AMD EPYC)."]}}